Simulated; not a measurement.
{"formula": "SrSc2O4", "space_group": "Pnma", "property": "point defect", "of": {"defect": "N on O's site", "site": ["O", "4c", 0.2925, 0.25, 0.8403]}, "method": {"name": "r²SCAN supercell at one k-point, searched from several starting structures in PBEsol, relaxed in VASP, given its energies by single points in our DFT code, corrected for its size, and set against HSE06's band edges", "program": "VASP 6.6.1 for the supercells' structures, with our DFT code for their energies, our DFT code for the band edges and the permittivity, and pydefect 0.10.1 for the correction", "known_error": "Twenty-four acceptors' levels were 0.26 eV from measured ones on average, and mostly too deep; formation energies were 0.5 eV off for Schottky and Frenkel pairs, nearly all in halides, and a like calculation of neutral oxygen vacancies was 0.8 eV off. All those tests but the oxygen vacancies' had VASP's energies for the supercells, and not our DFT code's. The cells weren't relaxed again in our DFT code, which would usually change the energies only slightly. A capture's relaxation and emission peak are more sensitive to that."}, "notes": ["The remaining notes are on the crystal's structure and ground state.", "The gap in r²SCAN is typically 20 to 30% too narrow, by our tests."], "caution": "The crystal's structure or ground state is in some doubt; see the notes after the results.", "structure": {"cell": {"a": 9.696, "b": 3.186, "c": 11.295}, "sites": [["Sr", "4c", 0.2447, 0.25, 0.1537], ["Sc", "4c", 0.0697, 0.25, 0.39], ["Sc", "4c", 0.0787, 0.25, 0.8939], ["O", "4c", 0.0745, 0.25, 0.5737], ["O", "4c", 0.2925, 0.25, 0.8403], ["O", "4c", 0.3835, 0.25, 0.5205], ["O", "4c", 0.4782, 0.25, 0.2834]], "relaxed_in": "r²SCAN", "starting_structure": "a calculated one from the Alexandria database"}, "values": {"host_band_gap_eV": 5.15, "stable_charges": [3, 2, 1, 0, -1], "transition_levels": [{"charges": "+3/+2", "above_valence_band_eV": null, "below_conduction_band_eV": null}, {"charges": "+2/+1", "above_valence_band_eV": null, "below_conduction_band_eV": null}, {"charges": "+1/0", "above_valence_band_eV": null, "below_conduction_band_eV": null}, {"charges": "0/-1", "above_valence_band_eV": 1.9, "below_conduction_band_eV": 3.25}], "formation_energy_with_fermi_level_at_valence_band_top_eV": {"+3": null, "+2": null, "+1": null, "0": 2.38, "-1": 4.28}, "formation_energy_with_fermi_level_in_mid_gap_eV": 1.7, "growth_for_these_energies": {"favours_the_defect": "most", "chemical_potentials_from_elements_at_0_K_eV": {"N": -1.03, "O": -4.31}, "in_equilibrium_with": ["N₂ gas at 1000 K and 1 bar", "solid SrO from the Materials Project", "solid ScN from the Materials Project"]}, "unpaired_electrons": {"+3": null, "+2": null, "+1": null, "0": 1, "-1": 0}, "capture_of_a_carrier": {"charge_before": 0, "captures": "electron", "zero_phonon_line_eV": 3.25, "relaxation_energy_eV": null, "mean_phonon_energy_meV": null, "huang_rhys_factor": null, "classical_barrier_to_nonradiative_capture_eV": null, "emission_peak_if_radiative_eV": null, "emission_width_at_300_K_eV": null}}, "ground_state": {"method": "r²SCAN", "program": "our DFT code", "energy_above_hull_meV_per_atom": 0, "magnetic_order": "none"}, "notes_on_the_results": {"notes": ["Charges from +3 to −1 were calculated, in a supercell of 84 atoms whose images lie 9.6 Å apart. There, at one mean-value k-point, away from Γ, VASP relaxed 22 defect structures with PBEsol, and then, with r²SCAN, the best at each charge that the defect held. A relaxation stops, often at its first step in the second functional, once it is predicted to gain under 4 meV more in the first or 8 meV in the second, and that gain is counted. One that runs out of steps may have up to 50 meV left. The size correction (after Kumagai and Oba) uses a static permittivity of 16 to 21 by axis. Of three sites it is on the one that is lowest at a charge of −1, by 0.17 and 0.21 eV in PBEsol. Its other charges were started only there, and on another site its levels may differ. Of the four sites that O has, only three were calculated.", "Aligned by the mean electrostatic potential, HSE06's valence-band top lies 0.71 eV below r²SCAN's, and its conduction-band bottom 0.43 eV above r²SCAN's, whose gap is 4.01 eV with the supercell's settings. Unless it is said below, a deep level stays put while those edges move, so its depth changes by that edge's shift.", "The formation energies and levels are from single points in our DFT code with r²SCAN, at the same k-point, on the structures that VASP relaxed: the perfect cell's and the defect's at charges of +3, +2, +1, 0 and −1. The elements' energies are our DFT code's too, as the chemical potentials are. The structures, the spins, the orbitals that decide which states count and the relaxation that follows a capture are VASP's. So are r²SCAN's own gap and band edges above, and the energy by which the perfect crystal traps a carrier, which therefore compares only roughly with the energies here.", "At a charge of −1, it has 3 Sc at 2.09 Å and 2 Sr at 2.65 Å, where O had 3 Sc at 2.16 Å and 2 Sr at 2.67 Å. At a charge of 0, with one unpaired electron and 73% of the atoms' spin on one N, it has 3 Sc at 2.20 to 2.24 Å and 2 Sr at 2.68 Å, where O had 3 Sc at 2.16 Å and 2 Sr at 2.67 Å. At a charge of +1, with two unpaired electrons and 67% of the atoms' spin on one N, it has 3 Sc at 2.25 to 2.35 Å and 2 Sr at 2.69 to 2.73 Å, where O had 3 Sc at 2.16 Å and 2 Sr at 2.67 Å. At a charge of +2, with one unpaired electron and 85% of the atoms' spin on one N and one O, it has 1 O at 1.35 Å, 1 Sc at 2.34 Å and 2 Sr at 2.65 Å, where O had 3 Sc at 2.16 Å and 2 Sr at 2.67 Å (of which 2 Sc are now 2.42 Å away), and one O atom has moved 1.6 Å towards the defect's site. At a charge of +3, it has 1 O at 1.28 Å and 2 Sr at 2.74 Å, where O had 3 Sc at 2.16 Å and 2 Sr at 2.67 Å (of which 3 Sc are now 2.43 Å away), and one O atom has moved 1.6 Å towards the defect's site.", "At a charge of 0 the defect can capture an electron from the conduction-band bottom, which frees 3.25 eV. The energy that the atoms then give to phonons is too sensitive to the small forces that were left on the initial structure, so it isn't given, and nor is what follows from it. Any error in HSE06's gap passes into these energies.", "N₂ and O₂ are taken as no richer than at 1000 K and 1 bar, and all else is at 0 K. With the Fermi level less than 0.88 eV below the conduction-band bottom its energy is below zero, so it would form until it had pushed the Fermi level back.", "The level (+3/+2) lies inside r²SCAN's own valence band, and would leave the gap if it moved with that edge to HSE06's. The level (+2/+1) lies inside r²SCAN's own valence band, and would leave the gap if it moved with that edge to HSE06's. By this method, the last hole at a charge of +3 and +2 is bound hardly more deeply, if at all, than one that traps itself in the perfect crystal, which gains 0.41 eV with its self-interaction avoided. So it may belong or pass to the host, and those charges may not be stable. The charge +2 came out stable by no more than this method's error, so it may not be stable at all. Each charge's spin was chosen at a k-point that splits degenerate levels, and in PBEsol unless another came close there, so a higher one may be the true one. Only the nearest neighbours are listed, so longer bonds may be left out. HSE06 often makes so wide a gap too narrow, by a few tenths of an eV or, in the widest, by over 2 eV, so levels may lie further from one edge or both than is given, and one just inside the true gap may be missed. The edges' error also passes into the formation energies of charged states, and of those with a shallow or localised carrier.", "With two or more holes, this defect may have a lower structure than the search found, since the atoms around it can then bond or move in more ways than were tried. So the values that this is likeliest to change aren't given, and the others are for the structures that were found.", "The remaining notes are on the crystal's structure and ground state.", "Only estimates put some other structures of this formula higher, so one may still be lower. They rest partly on a stored DFT result in ABINIT's r²SCAN, shifted by a fit to the scale of our DFT code's r²SCAN, and partly on a structure that a learned potential relaxed, and DFT didn't."]}, "run_times": {"this_property": ["Our DFT code, r²SCAN single point (28 atoms, 24 k-points): 12 s on 4 vCPUs (AMD EPYC).", "Our DFT code, HSE06 single point with band energies (28 atoms, 24 k-points, bands at 1 k-point): 1.9 min on 16 vCPUs (AMD EPYC).", "Our DFT code, r²SCAN single point with band energies (28 atoms, 81 k-points, bands at 4 k-points): 7 s on 16 vCPUs (AMD EPYC).", "Our DFT code, r²SCAN DFPT Γ-point phonons, permittivity and Born charges with their ground state (28 atoms, 24 k-points, further k-points of its own for the field's response): 60 s on 16 vCPUs (AMD EPYC).", "pydefect, finite-size charge corrections, 26 runs: 2 to 5 s each on 4 vCPUs (AMD EPYC), summing to 71 s.", "Our DFT code, r²SCAN single point, 6 runs (84 atoms, 1 k-point): from 31 s to 2.3 min (spin-polarised, charged cell) on 4 vCPUs (Intel Xeon), summing to 8.8 min.", "Its runs, timed or not, include those on the perfect crystal, and any on an element, but not those behind its hull of competing phases."]}}